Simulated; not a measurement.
{"formula": "Y3Ga5TiO14", "space_group": "P321", "property": "Seebeck coefficient against doping and temperature", "of": {"carriers": "holes"}, "method": {"name": "Boltzmann equation at a constant relaxation time, on HSE06's bands with spin–orbit coupling, as our own script fitted them to its levels and r²SCAN's", "program": "The DFT code and BoltzTraP2 26.3.1", "known_error": "In our only tests with gaps over 1 eV in r²SCAN, on three oxides and TiCoSb, whose gaps reach 2.2 eV, it fell short of all 14 measured coefficients, typically by a third."}, "notes": ["BoltzTraP2 interpolated the bands from 70 k-points that symmetry leaves distinct, and misses further points near the edges by about 1 meV.", "Each mass is that of one parabolic band with as many holes and the same conductivity or Seebeck coefficient.", "While one sign of carrier conducts, the coefficient depends on how the relaxation time changes with energy, and not on its length. The second set of values has scattering in proportion to the density of states, which in doped crystals missed measurements by more, nearly always falling short, and sometimes had the wrong sign.", "Doping only moves the Fermi level in the static crystal's bands, which is crude at 10²¹ per cm³. Phonon drag and polarons are left out, and whether the crystal can be so doped or so heated isn't calculated.", "The remaining notes are on the crystal's structure and ground state.", "In a wide-gap oxide of Ti, V, Nb, Ta, Mo or W, the gap in r²SCAN is typically 0 to 15% below the measured edge of absorption, by our tests."], "caution": "Some of these results are doubtful; see the notes after them.", "structure": {"cell": {"a": 7.952, "c": 5.037}, "sites": [["Y", "3e", 0.422, 0, 0], ["Ga", "2d", "1/3", "2/3", 0.4629], ["Ga", "3f", 0.76, 0, 0.5], ["Ti", "1a", 0, 0, 0], ["O", "2d", "1/3", "2/3", 0.8203], ["O", "6g", 0.0664, 0.2206, 0.76], ["O", "6g", 0.1334, 0.674, 0.2875]], "relaxed_in": "r²SCAN", "starting_structure": "a guess, made by putting other elements into a known structure and scaling its cell"}, "values": {"net_doping_per_cm3": [1e+18, 1e+19, 1e+20, 1e+21], "seebeck_coefficient_microvolt_per_K": {"300 K": [667, 468, 271, 83], "600 K": [743, 545, 347, 160], "900 K": [799, 600, 403, 211]}, "seebeck_coefficient_with_scattering_by_density_of_states_microvolt_per_K": {"300 K": [639, 441, 246, 70], "600 K": [707, 508, 310, 114], "900 K": [751, 552, 354, 157]}, "seebeck_coefficient_by_axis_microvolt_per_K": {"a": {"300 K": [656, 458, 261, 126], "600 K": [834, 636, 441, 271], "900 K": [885, 687, 489, 294]}, "c": {"300 K": [668, 470, 272, 80], "600 K": [730, 532, 333, 139], "900 K": [777, 579, 381, 186]}}, "conductivity_over_relaxation_time_1e18_per_ohm_m_s": {"300 K": [0.01, 0.1, 1.0, 7.8], "600 K": [0.0069, 0.069, 0.68, 5.7], "900 K": [0.0048, 0.048, 0.47, 4.2]}, "conductivity_over_relaxation_time_by_axis_1e18_per_ohm_m_s": {"a": {"300 K": [0.0015, 0.015, 0.14, 0.88], "600 K": [0.0013, 0.013, 0.13, 1.4], "900 K": [0.0014, 0.014, 0.14, 1.4]}, "c": {"300 K": [0.029, 0.28, 2.8, 22], "600 K": [0.018, 0.18, 1.8, 14], "900 K": [0.011, 0.11, 1.1, 9.6]}}, "fermi_level_below_the_valence_band_top_eV": {"300 K": [-0.15, -0.09, -0.03, 0.06], "600 K": [-0.35, -0.23, -0.11, 0.02], "900 K": [-0.58, -0.4, -0.22, -0.03]}, "conductivity_mass_in_electron_masses": {"300 K": [2.7, 2.7, 2.8, 3.6], "600 K": [4.1, 4.1, 4.2, 5.0], "900 K": [5.9, 5.9, 6.0, 6.7]}, "seebeck_mass_in_electron_masses": {"300 K": [3.8, 3.8, 3.7, 2.9], "600 K": [3.5, 3.5, 3.4, 3.3], "900 K": [3.5, 3.5, 3.5, 3.5]}, "highest_power_factor_over_relaxation_time_1e10_W_per_m_K2_s": {"300 K": 9.2, "600 K": 15, "900 K": 19}, "doping_at_that_power_factor_per_cm3": {"300 K": 3e+20, "600 K": 8e+20, "900 K": 1e+21}, "seebeck_coefficient_at_that_power_factor_microvolt_per_K": {"300 K": 181, "600 K": 180, "900 K": 211}, "gap_of_these_bands_eV": 4.96}, "ground_state": {"method": "r²SCAN", "program": "dft", "energy_above_hull_meV_per_atom": 54, "magnetic_order": "none"}, "notes_on_the_results": {"notes": ["The bands are r²SCAN's, corrected by a fit to HSE06's own levels at 36 k-points. Near the edges the fit misses a point that is left out of it by about 2 meV, on average.", "The bands have a gap of 4.96 eV, against a gap of 3.68 eV in r²SCAN with spin–orbit coupling.", "Within 0.3 eV of their top, the valence bands have maxima at Γ (one valley), at A (one valley, in one spin–orbit branch, 0.11 eV lower), at A (one valley, 0.13 eV lower), at Γ (one valley, 0.16 eV lower) and further off at other points. Valleys with a barrier of under 15 meV between them count as one. Where the coupling parts the spins, a valley that is named for a point may lie beside it.", "The values without an axis are for grains of all orientations side by side. It can conduct under 5% as well in the plane of a and b as it does at best, so the coefficient there is of little use.", "The highest power factor is sought among the dopings of 10¹⁷ to 10²¹ per cm³ that give the coefficient the carriers' own sign, and leave the Fermi level within 0.5 eV of the gap. At 900 K it is still rising at one of those limits."]}, "run_times": {"this_property": ["r²SCAN+SOC single point with band energies, 3 runs (23 atoms, 36 k-points): from 21 s (bands at 6 k-points) to 54 s (bands at 67 k-points) on 16 vCPUs (Intel Xeon), summing to 1.8 min.", "Gaussian-process model of a hybrid's correction to the bands, 3 runs: 1 to 3 s each on 4 vCPUs (AMD EPYC), summing to 6 s.", "HSE06+SOC single point with band energies, 4 runs (23 atoms, 18 k-points, light settings): from 3.8 min (bands at 6 k-points) to 5.2 min (bands at 9 k-points) on 32 vCPUs (Intel Xeon), summing to 17 min.", "BoltzTraP2, band interpolation and Boltzmann transport (23 atoms, 38 bands, 70 irreducible k-points): 12 s on 4 vCPUs (AMD EPYC).", "BoltzTraP2, band interpolation and search for valleys (23 atoms, 38 bands, 70 irreducible k-points): 4 s on 4 vCPUs (AMD EPYC).", "Together these used 9.4 vCPU-hours."]}}